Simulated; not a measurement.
{"property": "binding of a point defect to a dislocation", "host": "GaP", "host_structure": "zinc-blende", "dislocation": "perfect 60° dislocation", "burgers_vector": "1/2⟨110⟩, 3.86 Å long", "line": "⟨110⟩", "glide_plane": "{111}", "core": "P core", "form": "glide set, with a 5/7 ring and a single period (rings as seen along the line)", "defect": "interstitial Cu", "series": ["Interstitials at the perfect 60° dislocation (P core) in GaP, by defect", "Interstitial Cu at the dislocations of GaP, by dislocation"], "definition": "The defect's energy in the perfect crystal less that at its best place found at the core, each over the same cell without it, so that a positive value means attraction. The defect is defined by the atoms added and removed, and may take any shape. The main value has the Fermi level at the middle of each method's own gap, and on each side the charge that HSE06 makes stable there, among those found. The cores' own bands keep their filling.", "cell": "A periodic cell of 576 atoms, 15.4 Å long along the line, has two straight dislocations of opposite sign. Each lies 19 Å from the nearest other, and the cell was strained to cancel its mean stress, except along the line. They were begun undissociated, and the cell is too small for widely split partials. The two cores are chemically unlike, and can carry opposite charges, which shifts each one's electrostatic potential. One dislocation takes the defect.", "method": "Plane-wave PAW DFT in our DFT code, at 0 K, with no vibrations or spin–orbit coupling. Every run has a cutoff of 330 eV (the middle of its fade, and below the program's default for many elements) and Gaussian smearing of 0.01 eV. r²SCAN relaxed the structures, at its own lattice. The values in HSE06 and a dielectric-dependent r²SCAN hybrid (10.7% exact exchange, which is 1/ε∞ in r²SCAN) are single points on those. Each supercell's energy follows our DFT code's search for lower electronic states, magnetic ones included. The reference is a perfect supercell of 576 atoms with the same length along the line. Forces are under 0.02 eV/Å, at the k-point (¼, ¼, ¼). Charged cells have Kumagai and Oba's correction, with r²SCAN's static permittivity (a mean of 11.4), and the two cells are aligned by the potential at the atoms farthest from the cores. A charge counts only where our own test finds its carriers bound to the defect, and not spread through the cell or along a core. A carrier that only a hybrid's own relaxation would trap is missed.", "search": "At the core the learned potential PET-MAD made 96 relaxations, from unlike hollows and other places and from random leaps. At each charge of the main search another learned potential relaxed 76 starts. In 176 more in all, the interstitial had changed places with a near atom. DFT relaxed 30 structures: the lowest of those, and at other charges its own lowest and some with a bond opened. The perfect crystal was searched likewise, with 17 in DFT.", "known_errors": "This kind of calculation missed its small check against measurements. In Si, r²SCAN binds neutral O 44% and neutral B 90% more strongly than measured, and neutral Au 53% more weakly, though measurements average over sites. A weaker check of sites, mostly against images of nitride alloys, passed with 9 of 10: in eight cases in GaN, AlN and diamond (four from one experiment) r²SCAN puts the solute on the observed side of the core, as its size alone would, and in GaN it picks the dislocation that gathers more Al, but not the one that gathers more Mg. Binding energies in other hosts, and the charge levels, are unchecked. In 15 repeats, a cell with 1.8 times the atoms changed r²SCAN's binding by 0.025 eV (3%) on average, and by up to 0.08 eV (20%) for a charged dopant in GaAs. In 5, a longer line changed it by 0.016 eV (1%) on average. In 29 random cases, two searches from different seeds, one twice as wide and neither with exchanges of atoms, gave main values within 0.05 eV in 25. For a vacancy and an interstitial in SiC they differed by 0.6 and 0.7 eV (19 and 66%). In 6 cases the energy at some charge differed by over 0.1 eV, so the other charges and the levels are less sure. On 67 bindings in 14 semiconductors, r²SCAN in VASP differed by 0.024 eV (2%) on average, and at most by 0.18 eV (43%), for Cu in InP. That leaves out five in which VASP ended in another spin state, and those in which it gave no value. In 58 tests of r²SCAN, PBEsol and RPBE on small cells, these settings gave forces within 0.5% of those at 600 eV with the default cores.", "doubts": ["A charged defect's binding here includes the electrostatic potential of a charged line, which depends on the distance to the other core, and in a real crystal on its screening."], "charge": {"at_the_core": 1, "in_the_perfect_crystal": 1}, "binding_energy_eV": {"r²SCAN": 1.45, "HSE06": 1.35, "dielectric-dependent r²SCAN hybrid": 1.45}, "agreement": "All find attraction. They span 0.10 eV, or 7% of their mean size.", "by_charge": {"+3": {"r²SCAN at the core": "2 P + 1 Ga at 2.14–2.42 Å, 0.0 μB, but not stable while the clean core is neutral, so the core itself may hold these carriers", "r²SCAN in the perfect crystal": "leaves holes in a band"}, "+2": {"r²SCAN at the core": "3 P + 2 Ga at 2.28–2.70 Å, 1.0 μB, but not stable while the clean core is neutral, so the core itself may hold these carriers", "r²SCAN in the perfect crystal": "not calculated"}, "+1": {"r²SCAN at the core": "3 P + 1 Ga at 2.17–2.57 Å, 0.0 μB", "r²SCAN in the perfect crystal": "4 P + 6 Ga at 2.39–2.79 Å, 0.0 μB", "binding_eV": {"r²SCAN": 1.45, "HSE06": 1.35}}, "0": {"r²SCAN at the core": "4 P + 1 Ga at 2.26–2.54 Å, 1.0 μB, but not stable while the clean core is neutral, so the core itself may hold these carriers", "r²SCAN in the perfect crystal": "4 P + 6 Ga at 2.39–2.79 Å, 1.0 μB"}, "−1": {"r²SCAN at the core": "4 P + 1 Ga at 2.29–2.64 Å, 0.0 μB, but not stable while the clean core is neutral, so the core itself may hold these carriers", "r²SCAN in the perfect crystal": "3 P + 1 Ga at 2.17–2.33 Å, 0.0 μB"}, "−3": {"r²SCAN at the core": "changes the other dislocation's bonds, probably by passing carriers to it", "r²SCAN in the perfect crystal": "leaves electrons in a band"}}, "charge_levels": {"about": "Transitions between the charges that count, in eV above the perfect crystal's valence edge, so with no shallow, hydrogen-like ones. HSE06 has only the charges that r²SCAN makes stable, or nearly so, in or near its gap, at the core or in the crystal. The core's are given only within the window in which the clean core stays neutral, as judged by the clean array's bands and by opening or forming a bond to trap two carriers, with like trials of one. Here it's narrowed by a deeper trap, which separate runs found by relaxing a guest's charged form without the guest.", "r²SCAN": {"crystal's_gap": 1.85, "in_the_perfect_crystal": {"+1/0": 1.69, "0/−1": 1.7}, "window": [0.46, 1.11], "at_the_core": "none found", "binding_eV_with_the_Fermi_level_at_the_window's_ends": [1.45, 1.45]}, "HSE06": {"crystal's_gap": 2.23, "in_the_perfect_crystal": {"+1/−1": 2.07}, "window": [0.76, 1.51], "at_the_core": "none found", "binding_eV_with_the_Fermi_level_at_the_window's_ends": [1.35, 1.35]}}, "by_place": {"about": "r²SCAN's binding at each unlike place that it relaxed, with the charge +1 there and in the perfect crystal.", "columns": ["x from the core's middle (Å)", "y", "the clean site's volume (% over the crystal's)", "nearest atoms", "binding (eV)"], "rows": [[0.8, -0.1, 0.0, "3 P + 1 Ga at 2.17–2.57 Å", 1.45], [0.4, 0.0, 0.0, "2 P at 2.14–2.15 Å", 1.19], [-2.6, -0.2, -3.5, "2 P + 1 Ga at 2.14–2.40 Å", 1.0], [0.5, 1.9, 5.5, "3 P + 1 Ga at 2.26–2.59 Å", 0.89], [0.2, 1.2, 4.2, "3 P + 2 Ga at 2.28–2.77 Å", 0.71], [1.8, 4.2, 6.8, "3 P + 1 Ga at 2.23–2.35 Å", 0.6], [2.4, 5.3, 5.5, "4 P + 3 Ga at 2.34–2.82 Å", 0.22]]}, "structures_in_r²SCAN": {"about": "Of the main states. Atoms are given in Å from the guest, with z along the line, and at the core y normal to {111}. The crystal's nearest neighbours are 2.36 Å apart. An interstitial's clean site is the six nearest atoms of the clean cell. A Löwdin charge depends on its basis, and suits only a comparison of the two places.", "clean_core": {"period_ang": 3.86, "in_7.71_ang_of_line": {"rings_of_3_4_5_or_7_atoms": {"5": 2, "7": 6}, "atoms_without_their_four_usual_neighbours": {"P bonded to 2 Ga and 1 P": 2, "P bonded to 3 Ga and 1 P": 2}}, "shortest_and_longest_bonds_ang": {"Ga–P": [2.29, 2.52], "P–P": [2.21, 2.21]}, "least_and_greatest_bond_angle_deg": [85, 137]}, "at_the_core": {"ang_from_the_core's_middle": 0.8, "side": "level with its middle", "clean_site's_Voronoi_volume_percent_over_the_crystal's": 0.0, "electron's_potential_energy_at_the_clean_site_over_the_far_atoms'_eV": 0.23, "nearest_atoms": "3 P + 1 Ga at 2.17–2.57 Å", "host_atoms_that_moved_over_0.3_bonds": 0, "Lowdin_charge_e": 0.77, "moment_added_to_the_cell_muB": 0.0, "charge_correction_eV": 0.06, "atoms": ["Cu 0.00 0.00 0.00", "P 0.09 -0.30 -2.15", "P 0.03 -0.19 2.19", "P -2.02 -0.27 0.95", "Ga 2.08 0.75 1.32", "Ga -2.86 0.77 -1.03", "Ga 0.56 -2.58 -1.76", "P 3.23 -0.03 -0.57", "Ga 0.55 -2.49 2.17", "Ga 2.08 0.78 -2.63", "P -1.96 -0.25 -2.94", "P 1.61 -3.24 0.20", "P 1.55 3.09 1.14", "Ga -2.52 -2.56 0.59", "Ga 0.27 3.78 -0.83", "P -2.16 3.08 -0.97", "P -1.56 -3.39 -1.39", "Ga -2.80 0.80 2.89"]}, "in_the_perfect_crystal": {"nearest_atoms": "4 P + 6 Ga at 2.39–2.79 Å", "host_atoms_that_moved_over_0.3_bonds": 0, "Lowdin_charge_e": 0.88, "moment_added_to_the_cell_muB": 0.0, "charge_correction_eV": 0.06, "atoms": ["Cu 0.00 0.00 0.00", "P 0.00 -2.39 0.00", "P 2.26 0.80 0.00", "P -1.13 0.80 -1.95", "P -1.13 0.80 1.95", "Ga 2.28 -1.61 0.00", "Ga -1.14 -1.61 -1.97", "Ga 1.14 1.61 -1.97", "Ga -1.14 -1.61 1.97", "Ga 1.14 1.61 1.97", "Ga -2.28 1.61 0.00"]}}, "run_times": ["r²SCAN relaxation of the host alone in the dipole's cell, with a search for lower electronic states, in our DFT code (576 atoms): 45 s on one H100.", "a search of a defect's sites and shapes, with the learned potential PET-MAD, 2 runs (576 atoms): 351 to 683 s each on 16 vCPUs (AMD EPYC).", "r²SCAN relaxation of the defect in the dipole's cell, with a search for lower electronic states, in our DFT code, 30 runs (577 atoms): 58 to 115 s each on one H100.", "relaxations with a learned potential, and not DFT, 16 runs (577 atoms): 4 to 33 s each on one shared H100.", "r²SCAN relaxation of the host after the guest has left, in the dipole's cell, with a search for lower electronic states, in our DFT code, 10 runs (576 atoms): 45 to 75 s each on one H100.", "HSE06 single point of the defect in the dipole's cell, with a search for lower electronic states, in our DFT code, 3 runs (577 atoms): 110 to 116 s each on one H100.", "HSE06 single point of the host alone in the dipole's cell, with a search for lower electronic states, in our DFT code (576 atoms): 85 s on one H100.", "r²SCAN relaxation of carriers that the clean core traps, in the dipole's cell, with a search for lower electronic states, in our DFT code, 8 runs (576 atoms): 46 to 149 s each on one H100.", "HSE06 single point of carriers that the clean core traps, in the dipole's cell, with a search for lower electronic states, in our DFT code, 2 runs (576 atoms): 87 to 97 s each on one H100.", "dielectric-dependent r²SCAN hybrid single point of the defect in the dipole's cell, with a search for lower electronic states, in our DFT code (577 atoms): 138 s on one H100.", "dielectric-dependent r²SCAN hybrid single point of the host alone in the dipole's cell, with a search for lower electronic states, in our DFT code (576 atoms): 116 s on one H100.", "r²SCAN relaxation of the host alone in the perfect supercell, with a search for lower electronic states, in our DFT code (576 atoms): 35 s on one H200.", "r²SCAN relaxation of the defect in the perfect supercell, with a search for lower electronic states, in our DFT code, 17 runs (577 atoms): 55 to 110 s each on one H100.", "HSE06 single point of the defect in the perfect supercell, with a search for lower electronic states, in our DFT code, 3 runs (577 atoms): 108 to 146 s each on one H100.", "HSE06 single point of the host alone in the perfect supercell, with a search for lower electronic states, in our DFT code (576 atoms): 79 s on one H200.", "dielectric-dependent r²SCAN hybrid single point of the defect in the perfect supercell, with a search for lower electronic states, in our DFT code (577 atoms): 135 s on one H100.", "dielectric-dependent r²SCAN hybrid single point of the host alone in the perfect supercell, with a search for lower electronic states, in our DFT code (576 atoms): 112 s on one H200."]}